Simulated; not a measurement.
{"formula": "MgIn2S4", "space_group": "Fd-3m", "property": "point defect", "of": {"defect": "Al on Mg's site"}, "method": {"name": "r²SCAN supercell at one k-point, searched from several starting structures in PBEsol, corrected for its size, and set against HSE06's band edges", "program": "VASP 6.6.1, with our DFT code for the band edges and the permittivity, and pydefect 0.10.1 for the correction"}, "notes": ["Charges from +1 to −1 were calculated, in a supercell of 56 atoms whose images lie 10.8 Å apart. There, at one mean-value k-point, away from Γ, VASP relaxed eleven defect structures with PBEsol, and then, with r²SCAN, the best at each charge that the defect held. A relaxation stops, often at its first step in the second functional, once it is predicted to gain under 4 meV more in the first or 8 meV in the second, and that gain is counted. One that runs out of steps may have up to 50 meV left. The size correction (after Kumagai and Oba) uses a static permittivity of 11.4.", "The remaining notes are on the crystal's structure and ground state.", "The gap in r²SCAN is typically 20 to 30% too narrow, by our tests."], "caution": "Some of these results are doubtful; see the notes after them.", "structure": {"origin_choice": 2, "cell": {"a": 10.8}, "sites": [["Mg", "8a", 0.125, 0.125, 0.125], ["In", "16d", 0.5, 0.5, 0.5], ["S", "32e", 0.257, 0.257, 0.257]], "relaxed_in": "r²SCAN", "starting_structure": "a calculated one from the Materials Project"}, "values": {"host_band_gap_eV": 2.75, "stable_charges": [1, 0], "transition_levels": [{"charges": "+1/0", "above_valence_band_eV": 2.7, "below_conduction_band_eV": 0.05, "kind": "shallow donor"}], "formation_energy_with_fermi_level_at_valence_band_top_eV": {"+1": -1.83, "0": 0.87, "-1": 4.24}, "formation_energy_with_fermi_level_in_mid_gap_eV": -0.46, "growth_for_these_energies": {"favours_the_defect": "most", "chemical_potentials_from_elements_at_0_K_eV": {"Al": -1.62, "Mg": -2.46}, "in_equilibrium_with": ["solid InS from the Materials Project", "solid InAlS₃ from the Materials Project"]}}, "ground_state": {"method": "r²SCAN", "program": "our DFT code", "energy_above_hull_meV_per_atom": 0, "magnetic_order": "none"}, "notes_on_the_results": {"notes": ["Aligned by the mean electrostatic potential, HSE06's valence-band top lies 0.38 eV below r²SCAN's, and its conduction-band bottom 0.17 eV above r²SCAN's, whose gap is 2.20 eV with the supercell's settings. Unless it is said below, a deep level stays put while those edges move, so its depth changes by that edge's shift.", "The level (+1/0) is shallow: no deeper state of its electron was found by a search that began in PBEsol, and a hydrogen-like model with a calculated band mass of 0.44 free-electron masses binds it by roughly 0.046 eV. No negative state was found to be stable in the gap (though the crossing (+1/−1) lies only 0.28 eV inside the conduction band).", "At a charge of +1, it has 4 S at 2.32 Å, where Mg had 4 S at 2.47 Å.", "At a charge of −1 it or the atoms near it can rearrange, but the best such structure that was found misses being stable by 0.61 eV where it comes nearest: it has 3 S at 2.35 Å, where Mg had 4 S at 2.47 Å (of which 1 S is now 4.10 Å away), and lies 1.6 Å off the site.", "With the Fermi level less than 1.83 eV above the valence-band top its energy is below zero, so it would form until it had pushed the Fermi level back.", "Only the nearest neighbours are listed, so longer bonds may be left out. HSE06 often makes so wide a gap too narrow, by a few tenths of an eV or, in the widest, by over 2 eV, so levels may lie further from one edge or both than is given, and one just inside the true gap may be missed. The edges' error also passes into the formation energies of charged states, and of those with a shallow or localised carrier.", "The remaining notes are on the crystal's structure and ground state.", "Only estimates put some other structures of this formula higher, so one may still be lower. They rest partly on a stored DFT result in our DFT code's r²SCAN+rVV10, shifted by a fit to the scale of our DFT code's r²SCAN, and partly on a structure that a learned potential relaxed, and DFT didn't."], "on_the_method": {"known_error": "Twenty donors' levels were 0.15 eV from measured ones on average, but the seven deeper than 0.1 eV were 0.4 off and the worst 1.4; formation energies were 0.5 eV off for Schottky and Frenkel pairs, nearly all in halides, and a like calculation of neutral oxygen vacancies was 0.8 eV off."}}, "run_times": {"this_property": ["Our DFT code, r²SCAN single point (14 atoms, 3×3×3 k-mesh): 3 s on 4 vCPUs (Intel Xeon 6975P-C).", "Our DFT code, HSE06 single point with band energies (14 atoms, 3×3×3 k-mesh, bands at 1 k-point): 76 s on 16 vCPUs (AMD EPYC).", "Our DFT code, r²SCAN single point with band energies (14 atoms, 4×4×4 k-mesh, bands at 4 k-points): 6 s on 4 vCPUs (AMD EPYC).", "Our DFT code, r²SCAN DFPT Γ-point phonons, permittivity and Born charges with their ground state (14 atoms, 4×4×4 k-mesh, further k-points of its own for the field's response): 32 s on 16 vCPUs (AMD EPYC).", "pydefect, finite-size charge corrections, 11 runs: 2 to 3 s each on 4 vCPUs, summing to 25 s.", "Its runs, timed or not, include those on the perfect crystal, and any on an element, but not those behind its hull of competing phases."]}}